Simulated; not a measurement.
{"formula": "Sr3Cu2Sc2O5S2", "space_group": "I4/mmm", "property": "orbital make-up of the electronic states", "method": {"name": "r²SCAN, with Löwdin's projections of the states", "program": "our DFT code", "known_error": "In our tests on 61 crystals, our DFT code and VASP agreed within 0.05 eV on a centre and 1 point on a share nine times in ten, but another choice of orbitals often changes a share by 10 to 60% of itself, and typically moves a centre by 0.1 eV, or by 0.3 for an early metal's d and 0.7 for a metal's p."}, "notes": ["Our DFT code projects the states on free atoms' orbitals, made orthogonal by Löwdin's method, and our own script averages over energy, so counts and shares are approximate.", "A shell's centre is the mean energy of the middle 80% of its filled states, over all its element's atoms, and its marks are the means around their 10% and 90% points. Its count includes its share of the bonds, so a formally empty shell has one too.", "What a shell has below the lowest energy that is counted, as in the 2s bands of N, O and F, is left out, so its count can be short.", "Energies are from the valence-band top, and states are counted down to −12 eV. A shell may have gaps between its marks, so its centre is a mean and needn't be a level. Weight in a distant band can pull a mark far out, and the centre too.", "The shares of the highest filled and the lowest empty state are means over any states that are degenerate with them. Those within 0.3 eV can differ, since a flatter band nearby can outweigh that state.", "The empty d shell of Sr is projected on for the shares, and not for the counts.", "The d shells of Sr and Sc are wide enough to take in part of the neighbours' states, so their weight in the filled states can be too high.", "The remaining notes are on the crystal's structure and ground state.", "r²SCAN puts Cu's and Ag's filled d levels too high, so such a compound's gap is typically 0.8 to 1.5 eV too narrow, and can close."], "caution": "Some of these results are doubtful; see the notes after them.", "values": {"filled_shells": {"Cu 3d": {"electrons_per_atom": 9.8, "centre_eV": -1.88, "lower_mark_eV": -3.6, "upper_mark_eV": -0.7}, "Sc 3d": {"electrons_per_atom": 1.3, "centre_eV": -3.91, "lower_mark_eV": -4.6, "upper_mark_eV": -2.9}, "O 2p": {"electrons_per_atom": 5.1, "centre_eV": -3.34, "lower_mark_eV": -4.5, "upper_mark_eV": -2.1}, "S 3p": {"electrons_per_atom": 5.1, "centre_eV": -3.73, "lower_mark_eV": -5.5, "upper_mark_eV": -0.6}}, "shares_within_0.3_eV_of_the_valence_band_top_percent": {"Cu 3d": 51, "S 3p": 43, "Sr 4d": 2, "O 2p": 1, "the rest": 2}, "shares_within_0.3_eV_of_the_conduction_band_bottom_percent": {"S 3p": 13, "O 2p": 3, "Sc 3d": 2, "Sr 4d": 2, "Cu 3d": 1, "the rest": 79}, "shares_of_the_highest_filled_state_percent": {"Cu 3d": 49, "S 3p": 48, "O 2p": 1, "Sr 4d": 1, "the rest": 1}, "shares_of_the_lowest_empty_state_percent": {"S 3p": 10, "Sc 3d": 3, "O 2p": 1, "Cu 3d": 1, "the rest": 85}}, "structure": {"cell": {"a": 4.068, "c": 25.937}, "sites": [["Sr", "2a", 0, 0, 0], ["Sr", "4e", 0, 0, 0.1445], ["Cu", "4d", 0, 0.5, 0.25], ["Sc", "4e", 0, 0, 0.4237], ["O", "2b", 0, 0, 0.5], ["O", "8g", 0, 0.5, 0.0864], ["S", "4e", 0, 0, 0.3009]], "relaxed_in": "r²SCAN", "starting_structure": "a measured one from the Crystallography Open Database"}, "ground_state": {"method": "r²SCAN", "program": "our DFT code", "energy_above_hull_meV_per_atom": 46, "magnetic_order": "none"}, "notes_on_the_results": {"notes": ["The rest of the states lies in shells that aren't named, such as most elements' outer s, or in no orbital, as between the atoms. At the conduction-band bottom it is so large that the named shells are a poor description. Most metals' empty p shells aren't projected on, so their neighbours' counts and shares take in part of that weight."]}, "run_times": {"this_property": ["Our DFT code, r²SCAN single point with density of states, 2 runs (14 atoms, 6×6×6 k-mesh, 14×14×14 k-mesh for the density of states): 22 to 23 s each on 16 vCPUs (AMD EPYC).", "Of these, the runs added for the analysis of the shells used 6.1 vCPU-minutes.", "Of these, the runs added for the analysis of the band edges used 5.9 vCPU-minutes."]}}